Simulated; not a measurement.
{"formula": "Cr2GeC", "space_group": "P6_3/mmc", "property": "relaxed structure and ground state", "method": {"name": "r²SCANh", "program": "dft", "in_general": "The crystal is relaxed with density functional theory in a plane-wave PAW code, using r²SCANh, a hybrid of r²SCAN with a tenth of exact exchange, with spin. DFT starts from a learned potential's guess (PET-MAD or PET-OMat) where that lies near the starting structure, and from the starting structure too where the guess goes far. A few collinear magnetic orders are tried wherever a moment survives, and the relaxation keeps the starting symmetry unless such an order lowers it. All this is at 0 K, for perfectly ordered crystals, without zero-point energy, spin–orbit coupling, a Hubbard U or long-range dispersion forces. Here r²SCAN relaxes each crystal first and searches its magnetic orders. r²SCANh then relaxes it again on a coarser k-mesh, and its energy is corrected to the usual mesh by the change that r²SCAN shows between the two. That leaves an error of about 2 meV per atom in an insulator, and up to 20 in a metal. Where both functionals give a crystal no moments and a gap of over 0.15 eV, and r²SCAN shows that the coarser mesh displaces its structure, that is corrected in the same way.", "caveats": ["In a magnetic alloy or element, r²SCANh has several states of the d orbitals, and one of lower symmetry may lie below this one. In our tests in HSE06 one did in four of eight such metals, by 0.04 to 0.21 eV per atom."]}, "notes": ["In a magnetic alloy or element, r²SCANh has several states of the d orbitals, and one of lower symmetry may lie below this one. In our tests in HSE06 one did in four of eight such metals, by 0.04 to 0.21 eV per atom.", "r²SCANh began from r²SCAN's result, and ran on a coarser k-mesh. Its energy is corrected to the usual mesh by the change that r²SCAN shows between the two, which in a metal leaves it uncertain by 5 to 20 meV per atom."], "values": {"volume_Å3_per_atom": 12.21, "density_g_per_cm3": 6.41, "formation_energy_eV_per_atom": 0.011, "band_gap_eV": 0.0, "magnetic_order": "antiferromagnetic", "net_spin_moment_μB_per_formula_unit": 0.0, "largest_atomic_spin_moment_μB": 2.27}, "structure": {"cell": {"a": 3.029, "c": 12.291}, "sites": [["Cr", "4f", "1/3", "2/3", 0.585], ["Ge", "2c", "1/3", "2/3", 0.25], ["C", "2a", 0, 0, 0]], "relaxed_in": "r²SCANh", "starting_structure": "a calculated one from the Materials Project", "before_relaxation": {"space_group": "P6_3/mmc", "cell": {"a": 2.982, "c": 12.217}, "sites": [["Cr", "4f", "1/3", "2/3", 0.5888], ["Ge", "2c", "1/3", "2/3", 0.25], ["C", "2a", 0, 0, 0]]}}, "notes_on_the_results": {"notes": ["Relaxed Cr₂GeC: space group P6_3/mmc, 8 atoms in the primitive cell, 12.21 Å³ per atom, 6.41 g/cm³", "Neighbours: Cr has 3 C at 2.04 Å, 3 Ge at 2.68 Å and 9 Cr (3 at 2.73 and 6 at 3.03 Å). Ge has 6 Cr at 2.68 Å and 6 Ge at 3.03 Å [anticuboctahedron]. C has 6 Cr at 2.04 Å [CCr₆ octahedron, angles 84 to 96°].", "Formation energy: 0.011 eV per atom, from antiferromagnetic bcc Cr (space group Im-3m), Ge (space group Fd-3m) and graphite (space group P6_3/mmc).", "Magnetism: antiferromagnetic, with no net moment. Spins are opposed in all of the Cr–Cr pairs at 2.73 Å and in none at 3.03 Å. The spins form (001) layers 2.1 to 4.1 Å apart, two up and two down. The moments within atomic spheres, whose radii are about 0.4 of each atom's shortest bond and so grow with it, are Cr ±2.27, Ge ±0.10 μB. This order is the lowest that a search in r²SCAN found from 21 collinear starts. In r²SCAN itself, the best order with opposed spins lies 52 meV per Cr below parallel spins.", "r²SCAN had relaxed the crystal to 11.92 Å³ per atom.", "Band gap (r²SCANh): none, so it is a metal."]}, "run_times": {"this_calculation": ["r²SCAN single point, 23 runs (8 atoms): from 5 s (243 k-points, spin-polarised) to 37 s (432 k-points, spin-polarised, light settings) on 4 vCPUs (Intel Xeon), summing to 6.4 min.", "r²SCAN single point, 8 runs (16 atoms, spin-polarised): from 6 s (216 k-points, light settings) to 58 s (462 k-points) on 16 vCPUs, summing to 2.3 min.", "r²SCAN relaxation, 10 runs (spin-polarised): from 9 s (8 atoms, 676 k-points, 7 steps) to 60 s (16 atoms, 192 k-points, 5 steps) on 16 vCPUs, summing to 4.8 min.", "r²SCAN relaxation (8 atoms, 588 k-points, spin-polarised, 9 steps): 3.3 min on 16 vCPUs (Intel Xeon).", "r²SCANh single point, 6 runs (8 atoms, 243 k-points, spin-polarised): 56 s to 2.5 min each on 16 vCPUs, summing to 8.9 min.", "r²SCANh relaxation, 2 runs (8 atoms, 243 k-points, spin-polarised): 4.1 min (5 steps) and 25 min (12 steps) on 16 vCPUs.", "Together these used 13 vCPU-hours."]}}